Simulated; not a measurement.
{"formula": "Sr3Fe2IrO9", "space_group": "C2/m", "property": "Bader charges", "method": {"name": "r²SCAN+U (U = 2.5 eV on Fe), with Bader's analysis of the density", "program": "our DFT code", "known_error": "In our tests on over 100 crystals, our DFT code's and VASP's mean charges of an element differed by 0.01 e in the median, and by about 0.3 e at most, in perchlorates, where our DFT code's match a calculation with all the electrons."}, "notes": ["Sites are numbered by element in the order of the structure's list, and are given only where an element's atoms differ by 0.05 e or more.", "A Bader charge is not an oxidation state: in a salt it's usually smaller, and in an alloy it also counts how the atoms share the space.", "Our own script averages the atoms' charges, and gives any maximum of the density on a bond between two like atoms of a non-metal or metalloid to those atoms.", "The values leave out spin–orbit coupling.", "The remaining notes are on the crystal's structure and ground state.", "The ground state's band edges weren't searched for again with spin–orbit coupling, so its gap with that may be too wide. The ground state's two gaps alone don't show whether spin–orbit coupling has inverted the bands.", "The magnetic orders were compared without spin–orbit coupling, which is strong on Ir, and can change which is lowest.", "r²SCAN+U can choose the wrong magnetic order, or give one to a crystal that really has none."], "caution": "The crystal's structure or ground state is in some doubt; see the notes after the results.", "values": {"mean_charges_e": {"Sr": 1.63, "Fe": 1.91, "Ir": 2.24, "O": -1.22}, "charges_of_unlike_sites_e": {"O1": -1.34, "O2": -1.33, "O3": -1.33, "O4": -1.14, "O5": -1.15, "O6": -1.16, "O7": -1.17, "O8": -1.18}, "mean_basin_volumes_Å3": {"Sr": 15.6, "Fe": 7.3, "Ir": 10.3, "O": 12.3}}, "structure": {"cell": {"a": 17.503, "b": 7.949, "c": 5.532, "beta": 108.12}, "sites": [["Sr", "4g", 0, 0.2383, 0], ["Sr", "8j", 0.1602, 0.2441, 0.6584], ["Fe", "2c", 0, 0, 0.5], ["Fe", "2d", 0, 0.5, 0.5], ["Fe", "4i", 0.1636, 0, 0.1606], ["Ir", "4i", 0.3314, 0, 0.8341], ["O", "4h", 0, 0.256, 0.5], ["O", "4i", 0.077, 0, 0.301], ["O", "4i", 0.0944, 0, 0.8212], ["O", "4i", 0.239, 0, 0.5379], ["O", "4i", 0.2667, 0, 0.0593], ["O", "4i", 0.4017, 0, 0.6262], ["O", "4i", 0.4258, 0, 0.1327], ["O", "8j", 0.1694, 0.2573, 0.1686]], "relaxed_in": "r²SCAN+U (U = 2.5 eV on Fe)", "starting_structure": "a guess, made by putting other elements into another crystal's structure, and relaxing or resizing it with learned potentials"}, "ground_state": {"method": "r²SCAN+U", "program": "our DFT code", "energy_above_hull_meV_per_atom": 0, "magnetic_order": "antiferromagnetic"}, "notes_on_the_results": {"notes": ["The remaining notes are on the crystal's structure and ground state.", "The crystal has moments on Ir, which has no U, and in our tests on such compounds the gap in r²SCAN+U was typically a third of HSE06's."]}, "run_times": {"this_property": ["Our DFT code, r²SCAN+U single point with Bader charges (60 atoms, 60 k-points, spin-polarised): 3.3 min on 16 vCPUs (AMD EPYC)."]}}